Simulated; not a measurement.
{"formula": "ZnGeAsP", "space_group": "I2_12_12_1", "property": "surface energy and band edges", "of": {"face": "(0 1 1)", "terminations": ["As, with Zn at 0.58 Å beneath it as cut", "Zn, with P at 0.70 Å beneath it as cut"]}, "method": {"name": "r²SCAN on a slab, with HSE06 for the band edges that are marked so", "program": "dft", "known_error": "We haven't tested such a face's values against measurement."}, "notes": ["The surface stress is rough: in our test on one face of a metal, it went from 0.8 to 1.9 N/m with the mesh and the thickness.", "The cut breaks 5.9 Zn–P (2.37 Å), 2.9 Ge–As (2.42 Å) and 2.9 Zn–As (2.44 Å) bonds per nm², for the two new faces together.", "The slab's two sides differ, so its energy and stress are their means, and any pair of numbers is in the order of the terminations.", "The slab is bare and stoichiometric. A learned potential (PET-OMat) chose its cut and starting positions, from which r²SCAN relaxed it, with its middle held. A reconstruction may have been missed.", "The remaining notes are on the crystal's structure and ground state.", "The gap in r²SCAN is typically 20 to 30% too narrow, by our tests."], "caution": "Some of these results are doubtful; see the notes after them.", "values": {"mean_surface_energy_J_per_m2": 1.0, "ionisation_energy_eV": null, "electron_affinity_eV": null, "mean_tensile_surface_stress_averaged_over_directions_N_per_m": 1.4, "outer_atoms_move_out_from_slab_middle_A": [{"As": -0.12}, {"Zn": -0.79}]}, "structure": {"cell": {"a": 5.534, "b": 5.574, "c": 10.975}, "sites": [["Zn", "4c", 0, 0.25, 0.1166], ["Ge", "4c", 0, 0.25, 0.6223], ["As", "4a", 0.7533, 0, 0.25], ["P", "4b", 0.25, 0.992, 0]], "relaxed_in": "r²SCAN", "starting_structure": "a calculated one from the Materials Project", "slab": {"atoms": 40, "thickness_A": 24.9, "surface_cell": {"a": 5.53, "b": 6.75, "gamma": 65.8}}}, "ground_state": {"method": "r²SCAN", "program": "dft", "energy_above_hull_meV_per_atom": 7, "magnetic_order": "none"}, "notes_on_the_results": {"notes": ["Once relaxed, the slab seems to have an electric field inside, which tilts its levels from one face to the other. So its levels are unreliable, and aren't given as values.", "The slab has no gap, because its faces have states of their own or charge passes between them. Moments or a larger reconstruction could open a gap and lower the energy.", "Another cut of this face gives 0.89 J/m², as the mean of its two sides.", "Another cut of this face gives 0.97 J/m², as the mean of its two sides.", "Another cut of this face gives 0.91 J/m²."]}, "run_times": {"this_property": ["The learned potential PET-OMat, first guess at the structure, which DFT may not use (8 atoms): 12 s on 4 vCPUs (Intel Xeon).", "The learned potential PET-OMat, screening and relaxations of candidate slabs, 3 runs (at most 128 atoms): from 45 s (1 face) to 2.6 min (14 faces) on 16 vCPUs (Intel Xeon), summing to 4.5 min.", "r²SCAN single point, 32 runs: from 18 s (16 atoms, 105 k-points) to 6.8 min (80 atoms, 54 k-points, cell with vacuum) on 16 vCPUs (AMD EPYC), summing to 51 min.", "r²SCAN single point, 8 runs: from 10 s (8 atoms, 63 k-points) to 55 s (16 atoms, 126 k-points) on 4 vCPUs (AMD EPYC), summing to 3.2 min.", "r²SCAN relaxation in a fixed cell, 14 runs (cell with vacuum): from 23 s (24 atoms, 9 k-points, 5 steps) to 7.5 min (80 atoms, 24 k-points, 6 steps) on 16 vCPUs (AMD EPYC), summing to 27 min.", "r²SCAN single point with band energies, 4 runs (cell with vacuum): from 87 s (40 atoms, 25 k-points, bands at 20 k-points) to 4.6 min (80 atoms, 15 k-points, bands at 17 k-points) on 16 vCPUs (AMD EPYC), summing to 11 min.", "r²SCAN single point with band energies, 2 runs (8 atoms, bands at 1 k-point): 8 s (48 k-points) and 12 s (5×5×5 k-mesh) on 4 vCPUs (AMD EPYC).", "HSE06 single point with band energies (8 atoms, 5×5×5 k-mesh, bands at 4 k-points): 42 s on 16 vCPUs (AMD EPYC).", "HSE06 single point, 6 runs (cell with vacuum): from 9.5 min (24 atoms, 9 k-points) to 3.4 h (48 atoms, 6 k-points) on 16 vCPUs (AMD EPYC), summing to 5.4 h.", "Together these used 112 vCPU-hours.", "These runs were for 7 cuts of its faces together."]}}